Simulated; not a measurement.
{"material": "amorphous Si₈₇Ge₁₃ oxide", "family": "silicate glasses and oxynitrides", "design": {"base": "Si", "second": "Ge", "second_percent": 13, "third": null, "third_percent": 0, "fourth": null, "fourth_percent": 0, "nitrogen": 0}, "nominal_atomic_percent": {"Ge": 4.33, "O": 66.67, "Si": 29.0}, "method": "One cell of this glass, which learned potentials quenched from the melt and DFT then relaxed. One cell's values scatter about the glass's. Springs kept the hot anions from pairing. So fast a quench leaves more disorder than a real glass has, and the composition may really crystallise or unmix. VASP then calculated the cells in r²SCAN+rVV10 at one k-point, without spin. A cell counts as relaxed if no force is over 0.15 eV/Å. A learned potential proposes how the ions follow a strain or a field, and directions in which it slides are pinned. That can leave one cell's modulus a fifth too high. The moduli are Voigt's averages, an upper bound. Neighbours are counted within 1.32 times the cation's usual distance to its three nearest anions, and their means are over the cations. The mean bond length averages each kind of bond's median. The formation energy is from the elements' crystals and molecules, whose runs had their own cutoff and k-meshes, with no correction. The electrons' responses are plain r²SCAN's. The spectrum is of independent electrons on a finer mesh, with the empty bands raised by HSE06's shift. Tauc's line is fitted where α is 30,000 to 100,000 per cm, and no gap is given where it ends well below the cells' lowest transitions. The index is at 633 nm, from ε∞ in a finite field, with that spectrum's dispersion.", "check_against_measurements": {"summary": "Against measurements on dense films and bulk glasses of oxides and oxynitrides, this method's mean error, and its root-mean-square error in a change, were: density 1% low and 5% (45 cases); Young's modulus 18% low and 21% (29 cases); index 1% high and 3% (34 cases); dielectric constant κ 3% low and 37% (76 cases); Tauc gap 13% low and 23% (31 cases, and 1 with no value). Over amorphous materials of all sorts, they were 1% high and 2% for 50 bond lengths, and 1% high and 13% for 53 coordination numbers. No formation energy or thermal conductivity was compared.", "properties": {"density": {"bar": "met", "least_change_taken_as_resolved": "12%"}, "Young's modulus": {"bar": "missed, with an error in a change of 21% (23% among films), against a bar of 11% and 64% for predicting no change", "least_change_taken_as_resolved": "26%"}, "refractive index": {"bar": "missed, with an error in a change of 4.1% among films, against a bar of 3.5% and 19% for predicting no change", "least_change_taken_as_resolved": "7%"}, "dielectric constant κ": {"bar": "missed, with an error in a change of 37% (45% among films), against a bar of 15% and 90% for predicting no change", "least_change_taken_as_resolved": "57%"}, "Tauc gap": {"bar": "missed, with an error in a change of 23%, against a bar of 9% and 39% for predicting no change", "least_change_taken_as_resolved": "26%"}, "mean bond length": {"bar": "missed, with an error in a change of 2.7% among films, against a bar of 2% and 22% for predicting no change", "least_change_taken_as_resolved": "4%"}, "mean coordination number": {"bar": "missed, with an error in a change of 13% (15% among films), against a bar of 10% and 69% for predicting no change", "least_change_taken_as_resolved": "17%"}}}, "atoms_in_the_cell": {"Ge": 4, "O": 66, "Si": 29}, "density_g_per_cm3": 2.265, "youngs_modulus_gpa": 59.829, "mean_coordination": 4.0, "mean_bond_length_angstrom": 1.634, "formation_energy_ev_per_atom": -2.79, "bulk_modulus_gpa": 35.52, "shear_modulus_gpa": 24.535, "failures": [], "structure_from_the_learned_potential": {"cubic_cell_side_angstrom": 11.663, "positions_angstrom": {"Ge": [[10.694, 10.604, 10.388], [3.52, 6.555, 0.28], [8.918, 9.293, 3.512], [1.168, 5.747, 9.841]], "O": [[5.328, 1.225, 8.074], [0.302, 4.602, 1.881], [9.927, 11.441, 9.074], [5.806, 8.176, 8.725], [6.657, 5.469, 2.526], [4.496, 3.876, 11.453], [0.269, 0.044, 4.073], [10.278, 2.587, 11.214], [8.786, 4.532, 10.248], [10.255, 2.075, 4.28], [9.667, 1.161, 6.846], [3.954, 2.894, 4.275], [9.501, 5.849, 2.416], [2.785, 10.838, 3.725], [10.724, 1.147, 1.846], [7.588, 6.355, 4.437], [4.526, 6.939, 10.586], [0.169, 6.94, 2.997], [10.442, 10.369, 6.696], [11.373, 4.857, 10.162], [5.377, 7.717, 3.574], [0.75, 9.192, 4.152], [0.924, 2.383, 3.196], [10.501, 9.053, 10.819], [3.227, 8.046, 1.114], [5.058, 5.307, 4.695], [6.186, 9.93, 4.74], [0.397, 0.598, 7.667], [0.977, 2.414, 0.56], [2.052, 9.264, 10.773], [6.84, 4.788, 0.252], [3.363, 4.303, 6.427], [2.851, 3.501, 2.002], [2.903, 10.704, 1.091], [5.164, 10.115, 7.055], [9.478, 3.7, 6.208], [1.031, 9.964, 8.516], [5.422, 3.25, 2.103], [8.982, 10.842, 4.405], [4.859, 10.638, 9.526], [9.189, 8.521, 5.116], [4.316, 1.434, 10.358], [6.432, 0.599, 5.92], [10.913, 4.71, 4.265], [7.82, 10.207, 6.774], [2.913, 0.217, 8.303], [10.247, 8.999, 2.471], [4.37, 6.024, 8.124], [4.473, 5.731, 1.46], [4.056, 3.534, 8.874], [10.089, 3.021, 8.639], [1.056, 7.38, 9.209], [8.469, 3.894, 3.773], [1.824, 10.743, 6.083], [1.911, 4.928, 8.502], [7.438, 9.049, 2.627], [3.29, 8.772, 8.471], [5.016, 10.186, 2.469], [5.69, 3.148, 6.174], [7.625, 2.419, 7.618], [11.553, 0.207, 11.214], [6.645, 5.771, 9.452], [4.017, 1.048, 2.375], [2.044, 5.791, 11.365], [0.896, 9.072, 1.511], [6.444, 3.155, 9.943]], "Si": [[11.068, 5.535, 2.87], [0.106, 8.545, 2.804], [4.792, 9.405, 8.459], [3.424, 4.712, 7.987], [11.347, 1.355, 3.35], [7.196, 4.543, 10.363], [6.032, 6.275, 3.864], [1.62, 11.211, 7.614], [6.272, 1.857, 6.939], [1.399, 10.633, 4.523], [3.7, 11.136, 2.429], [6.387, 10.655, 6.144], [4.831, 2.972, 10.172], [1.862, 8.775, 9.257], [10.535, 0.058, 7.596], [4.526, 3.922, 5.372], [5.35, 6.699, 9.225], [11.263, 1.58, 0.357], [9.808, 3.573, 4.646], [1.271, 3.289, 1.896], [4.048, 2.63, 2.685], [9.198, 2.613, 7.362], [8.168, 5.38, 3.224], [5.968, 9.221, 3.33], [4.332, 0.447, 9.07], [10.182, 3.757, 10.077], [5.451, 4.483, 1.039], [2.263, 9.275, 0.697], [9.131, 9.998, 5.837]]}}, "structure_relaxed_by_dft": {"cubic_cell_side_angstrom": 11.657, "positions_angstrom": {"Ge": [[10.859, 10.552, 10.302], [3.505, 6.55, 0.3], [8.908, 9.295, 3.477], [1.145, 5.753, 9.854]], "O": [[5.319, 1.23, 8.089], [0.284, 4.598, 1.862], [9.963, 11.39, 9.058], [5.768, 8.175, 8.733], [6.623, 5.453, 2.527], [4.496, 3.916, 11.467], [0.287, 0.055, 4.105], [10.314, 2.557, 11.195], [8.769, 4.476, 10.23], [10.235, 2.058, 4.215], [9.622, 1.131, 6.839], [3.948, 2.899, 4.283], [9.472, 5.839, 2.404], [2.79, 10.831, 3.754], [10.796, 1.085, 1.801], [7.565, 6.362, 4.426], [4.484, 6.935, 10.58], [0.146, 6.933, 3.003], [10.455, 10.351, 6.66], [11.342, 4.861, 10.16], [5.359, 7.727, 3.58], [0.739, 9.186, 4.148], [0.931, 2.382, 3.17], [10.699, 9.006, 10.789], [3.245, 8.05, 1.141], [5.042, 5.309, 4.71], [6.178, 9.942, 4.73], [0.385, 0.615, 7.625], [1.024, 2.423, 0.538], [2.111, 9.247, 10.777], [6.853, 4.786, 0.264], [3.334, 4.293, 6.436], [2.854, 3.543, 2.017], [2.873, 10.713, 1.112], [5.172, 10.124, 7.053], [9.476, 3.658, 6.187], [0.998, 10.023, 8.604], [5.423, 3.246, 2.108], [8.986, 10.84, 4.379], [4.838, 10.64, 9.53], [9.188, 8.505, 5.074], [4.285, 1.45, 10.378], [6.442, 0.614, 5.933], [10.887, 4.692, 4.243], [7.829, 10.194, 6.746], [2.901, 0.241, 8.306], [10.241, 9.005, 2.444], [4.34, 6.032, 8.116], [4.471, 5.745, 1.488], [4.047, 3.545, 8.886], [10.102, 2.997, 8.623], [1.067, 7.383, 9.198], [8.435, 3.89, 3.776], [1.813, 10.688, 6.117], [1.893, 4.919, 8.528], [7.418, 9.045, 2.611], [3.251, 8.821, 8.425], [5.004, 10.202, 2.466], [5.673, 3.158, 6.196], [7.617, 2.434, 7.637], [0.012, 0.213, 11.125], [6.61, 5.752, 9.458], [3.984, 1.065, 2.382], [2.012, 5.803, 11.388], [0.9, 9.048, 1.507], [6.423, 3.137, 9.964]], "Si": [[11.044, 5.528, 2.854], [0.101, 8.537, 2.797], [4.772, 9.414, 8.451], [3.399, 4.713, 7.995], [11.361, 1.336, 3.323], [7.182, 4.528, 10.362], [6.003, 6.28, 3.869], [1.609, 11.224, 7.627], [6.265, 1.868, 6.958], [1.399, 10.615, 4.547], [3.681, 11.144, 2.442], [6.392, 10.659, 6.138], [4.808, 2.988, 10.194], [1.855, 8.783, 9.267], [10.524, 0.042, 7.57], [4.507, 3.923, 5.388], [5.323, 6.692, 9.227], [11.329, 1.55, 0.314], [9.788, 3.546, 4.62], [1.279, 3.303, 1.878], [4.04, 2.646, 2.69], [9.19, 2.595, 7.359], [8.142, 5.374, 3.221], [5.953, 9.23, 3.322], [4.317, 0.463, 9.089], [10.181, 3.73, 10.067], [5.47, 4.508, 1.073], [2.272, 9.268, 0.712], [9.139, 9.98, 5.805]]}}, "run_times": ["melt and quench on the learned potential PET-MAD-S 1.6 (with VASP's single points, to correct its pressure), 6 runs (99 to 102 atoms): 5,363 to 8,078 s each on 4 vCPUs (AMD EPYC).", "r²SCAN+rVV10 relaxation in VASP, 6 runs (99 to 102 atoms): 423 to 1,397 s each on 16 vCPUs (AMD EPYC, Intel Xeon).", "r²SCAN response to a field in VASP, 4 runs (99 to 102 atoms): 968 to 1,791 s each on 16 vCPUs (AMD EPYC, Intel Xeon).", "r²SCAN+rVV10 force constants in VASP, 4 runs (99 to 102 atoms): 893 to 1,333 s each on 16 vCPUs (AMD EPYC).", "r²SCAN+rVV10 elastic constants in VASP, 6 runs (99 to 102 atoms): 1,901 to 2,246 s each on 16 vCPUs (AMD EPYC, Intel Xeon).", "HSE06 levels in VASP, 4 runs (99 to 102 atoms): 153 to 191 s each on 16 vCPUs (AMD EPYC, Intel Xeon).", "r²SCAN optical spectrum in VASP, 4 runs (99 to 102 atoms): 364 to 609 s each on 16 vCPUs (AMD EPYC, Intel Xeon).", "r²SCAN response to a field in VASP (again, by damped steps, as the Born charges had missed their sum rule), 3 runs (99 to 102 atoms): 1,097 to 2,611 s each on 16 vCPUs (AMD EPYC, Intel Xeon)."]}